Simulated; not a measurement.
{"formula": "NaBePO4", "space_group": "P2_1/c", "property": "the electronic and static permittivities, Born charges and optical vibrations at Γ", "method": {"name": "the dielectric response, starting from the crystal as relaxed in HSE06", "program": "our DFT code", "run_in": "HSE06", "as_run": ["Our DFT code calculated the response to a field and the vibrations at Γ by perturbation theory in HSE06, for the relaxed crystal. The force constants come from a coarser k-mesh than usual, and are corrected by the change that r²SCAN shows between the two."], "by_quantity": ["birefringence: HSE06, of the electrons alone, at long wavelengths; in size", "refractive index: HSE06, of the electrons alone, at long wavelengths"], "in_general": "Perturbation theory gives the electronic permittivity and, except in most magnets, the Born charges. Where it can't take the ground state's functional, another stands in. Harmonic vibrations give the ions' part. Against measurements, r²SCAN's electronic permittivity was typically 5% off (HSE06's 2%), at worst 31% high or 66% low, and the top frequency 3%. Across 120 crystals, r²SCAN's static permittivity was typically 4% off below 20, and 21% above. Our DFT code gives the electrons' response and force constants. A repeat uses VASP. Our own scripts take slopes where runs give only forces or Berry phases, impose symmetry and sum rules, find the modes, and apply Gonze and Lee's formulas."}, "notes": ["Our DFT code calculated the response to a field and the vibrations at Γ by perturbation theory in HSE06, for the relaxed crystal. The force constants come from a coarser k-mesh than usual, and are corrected by the change that r²SCAN shows between the two."], "values": {"electronic_permittivity": 2.38, "static_permittivity": 6.7, "refractive_index": 1.542, "birefringence": 0.009, "lowest_optical_vibration_at_Γ_in_cm⁻¹": 69, "highest_vibration_at_Γ_without_the_longitudinal_shift_in_cm⁻¹": 1190, "highest_vibration_at_Γ_with_the_longitudinal_shift_in_cm⁻¹": 1203}, "structure": {"cell": {"a": 8.148, "b": 7.827, "c": 16.374, "beta": 119.76}, "sites": [["Na", "4e", 0.003, -0.0002, 0.2495], ["Na", "4e", 0.2976, 0.0332, 0.069], ["Na", "4e", 0.3571, 0.0292, 0.5877], ["Be", "4e", 0.0172, 0.1681, 0.4191], ["Be", "4e", 0.3201, 0.1676, 0.2408], ["Be", "4e", 0.3415, 0.6677, 0.4094], ["P", "4e", 0.0249, 0.7097, 0.9189], ["P", "4e", 0.3181, 0.7143, 0.7377], ["P", "4e", 0.3401, 0.2109, 0.9087], ["O", "4e", 0.0696, 0.2474, 0.5218], ["O", "4e", 0.0997, 0.5261, 0.9353], ["O", "4e", 0.1194, 0.2331, 0.6857], ["O", "4e", 0.1286, 0.2252, 0.8767], ["O", "4e", 0.1924, 0.6682, 0.448], ["O", "4e", 0.2086, 0.666, 0.1535], ["O", "4e", 0.2505, 0.7344, 0.8096], ["O", "4e", 0.2785, 0.5294, 0.7019], ["O", "4e", 0.3821, 0.0284, 0.8908], ["O", "4e", 0.3927, 0.1657, 0.3526], ["O", "4e", 0.4557, 0.2472, 0.5144], ["O", "4e", 0.4694, 0.2483, 0.2133]], "relaxed_in": "HSE06", "starting_structure": "a measured one from the Crystallography Open Database"}, "notes_on_the_results": {"notes": ["Electronic permittivity ε∞, with the ions held: 2.36 along b, and from 2.38 to 2.39 in the plane of a and c, with a mean of 2.38. Well below the gap and above the vibrations, the mean gives a refractive index of 1.542, and the birefringence is 0.009.", "Born charges in e, as means over directions, with their range over an element's sites: Na +1.12 to +1.15, Be +1.97 to +2.02, P +3.42 to +3.46, O −1.67 to −1.62.", "Static permittivity, with the ions free and the cell held: 6.80 along b, and from 6.59 to 6.80 in the plane of a and c, with a mean of 6.73. Of the 4.35 that the ions add to the mean, 0.39 comes from the vibration at 125 cm⁻¹ (kinetic energy 79% Na and 16% O). The lowest vibration that adds 0.1 or more is at 75 cm⁻¹ (74% O, 12% P and 11% Na), and adds 0.12. The polar vibrations' mean frequency, weighted by what each adds and taken over inverse squares, is 164 cm⁻¹.", "Optical vibrations at Γ, without the longitudinal shift, run from 69 to 1190 cm⁻¹, and number 249. The lowest one's kinetic energy is 67% O, 18% P and 11% Na, and the highest one's 60% O and 38% P. With the field that a long polar wave brings, the highest frequency in any direction is 1203 cm⁻¹."]}, "run_times": {"this_calculation": ["Our DFT code, HSE06 DFPT Γ-point phonons with their ground state (84 atoms, 4 k-points): 45 min on 32 vCPUs (AMD EPYC).", "Our DFT code, r²SCAN DFPT Γ-point phonons with their ground state, 2 runs (84 atoms): 23 min (4 k-points) and 78 min (12 k-points) on 16 vCPUs (AMD EPYC).", "Our DFT code, HSE06 single point (84 atoms, 4 k-points): 46 s on 16 vCPUs (AMD EPYC).", "Our DFT code, HSE06 DFPT permittivity and Born charges with their ground state (84 atoms, 4 k-points): 17 min on 32 vCPUs (Intel Xeon).", "Together these used 61 vCPU-hours."]}}